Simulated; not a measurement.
{"formula": "MgSn(BO3)2", "space_group": "R-3", "property": "surface energy and band edges", "of": {"face": "(0 0 0 1)", "termination": "half a plane of Mg, with BO3 at 1.27 Å beneath it as cut"}, "method": {"name": "r²SCAN on a slab, with HSE06 for the band edges that are marked so", "program": "dft", "known_error": "In our tests on ten faces, ionisation energies were on average 0.4 eV off in HSE06 and 0.8 in r²SCAN, and up to 1.1 and 1.7 too low (MgO), and seven faces' affinities 0.3 and 0.4 eV off on average, and up to 0.9 and 1.2; the surface energy is untested."}, "notes": ["The band edges are the crystal's own, and leave out the face's states in the gap.", "The cut leaves half of one plane on each side, and a face that ends in a whole plane can have very different values.", "The cut breaks 15.6 Mg–O (2.11 Å) bonds per nm², for the two new faces together.", "The slab is bare and stoichiometric. A learned potential (PET-OMat) chose its cut and starting positions, from which r²SCAN relaxed it, with its middle held. A reconstruction may have been missed.", "The values leave out spin–orbit coupling.", "The remaining notes are on the crystal's structure and ground state.", "The gap in r²SCAN is typically 20 to 30% too narrow, by our tests."], "structure": {"cell": {"a": 4.715, "c": 14.937}, "sites": [["Mg", "3a", 0, 0, 0], ["Sn", "3b", 0, 0, 0.5], ["B", "6c", 0, 0, 0.248], ["O", "18f", 0.0024, 0.2932, 0.2485]], "relaxed_in": "r²SCAN", "starting_structure": "a calculated one from the Materials Project", "slab": {"atoms": 100, "thickness_A": 24.9, "surface_cell": {"a": 4.72, "b": 8.17, "gamma": 90.0}}}, "values": {"surface_energy_J_per_m2": 1.3, "ionisation_energy_eV": 6.02, "electron_affinity_eV": 1.34, "ionisation_energy_hse06_eV": 6.88, "electron_affinity_hse06_eV": 1.04, "gap_at_face_eV": 3.81, "filled_surface_states_above_valence_top_eV": 0.62, "empty_surface_states_below_conduction_bottom_eV": 0.24, "tensile_surface_stress_averaged_over_directions_N_per_m": -3.4, "outer_atoms_move_out_from_slab_middle_A": {"Mg": -0.63}}, "ground_state": {"method": "r²SCAN", "program": "dft", "energy_above_hull_meV_per_atom": 0, "magnetic_order": "none"}, "run_times": {"this_property": ["The learned potential PET-OMat, first guess at the structure, which DFT may not use (10 atoms): 16 s on 4 vCPUs (AMD EPYC).", "The learned potential PET-OMat, screening and relaxations of candidate slabs, 3 runs (at most 128 atoms): from 58 s (1 face) to 6.8 min (13 faces) on 16 vCPUs (Intel Xeon), summing to 9.0 min.", "r²SCAN relaxation in a fixed cell (40 atoms, 12 k-points, cell with vacuum, 5 steps): 4 s on one H100 GPU.", "r²SCAN relaxation in a fixed cell (30 atoms, 12 k-points, cell with vacuum, 5 steps): 11 s on 16 vCPUs (AMD EPYC).", "r²SCAN single point, 4 runs: from 12 s (10 atoms, 140 k-points) to 52 s (30 atoms, 20 k-points, cell with vacuum) on 4 vCPUs, summing to 1.9 min.", "r²SCAN relaxation in a fixed cell, 6 runs (cell with vacuum): from 14 s (30 atoms, 12 k-points, 6 steps) to 30 s (100 atoms, 8 k-points, 4 steps) on 16 vCPUs (AMD EPYC), summing to 2.2 min.", "r²SCAN single point, 7 runs (cell with vacuum): from 9 s (60 atoms, 6 k-points) to 38 s (100 atoms, 15 k-points) on 16 vCPUs (AMD EPYC), summing to 2.1 min.", "r²SCAN single point, 4 runs: from 15 s (20 atoms, 75 k-points) to 19 s (40 atoms, 6 k-points, cell with vacuum) on 4 vCPUs (AMD EPYC), summing to 66 s.", "r²SCAN single point with band energies, 4 runs (cell with vacuum): from 36 s (60 atoms, 15 k-points, bands at 29 k-points) to 61 s (100 atoms, 15 k-points, bands at 29 k-points) on 16 vCPUs (AMD EPYC), summing to 2.9 min.", "r²SCAN single point with band energies, 2 runs (10 atoms, bands at 1 k-point): 6 s (4×4×4 k-mesh) and 6 s (81 k-points) on 4 vCPUs (AMD EPYC).", "HSE06 single point with band energies (10 atoms, 4×4×4 k-mesh, bands at 1 k-point): 7 s on 16 vCPUs (AMD EPYC).", "HSE06 single point, 4 runs (cell with vacuum): from 24 s (30 atoms, 9 k-points) to 43 s (60 atoms, 6 k-points) on 16 vCPUs (AMD EPYC), summing to 2.0 min.", "Together these used 5.2 vCPU-hours and 4 s of an H100.", "These runs were for 4 cuts of its faces together."]}}